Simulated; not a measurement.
{"material": "amorphous Zr₅₀La₃₈Si₁₂ oxide", "nominal_atomic_percent": {"La": 13.52, "O": 64.41, "Si": 4.27, "Zr": 17.79}, "how_its_cells_were_made": "The learned potential PET-MAD-S 1.6 cooled 6 melts of about 101 atoms (starting temperature 3900 to 4100 K) at 85 to 90 K/ps, with its pressure corrected to DFT's, to 45% of their starting temperature, and then to 300 K in a few ps. VASP, in r²SCAN+rVV10 without spin, then relaxed each glass's atoms and volume at 0 K. Springs kept the hot anions from pairing. So fast a quench leaves more disorder than a real glass has, and the composition may really crystallise or unmix.", "cell": "Number 1 of 6. One cell's values scatter about the glass's.", "atoms_in_the_cell": {"La": 14, "O": 65, "Si": 4, "Zr": 18}, "structure": {"method": "A learned potential's quench, last relaxed in r²SCAN+rVV10 by our DFT code.", "cubic_cell_side_angstrom": 11.391, "positions_angstrom": {"La": [[1.73, 6.54, 11.16], [9.02, 7.63, 5.38], [5.65, 6.16, 4.88], [4.54, 3.8, 10.02], [3.79, 4.2, 2.56], [0.77, 9.57, 5.88], [3.36, 0.35, 3.79], [2.34, 3.94, 5.97], [7.84, 0.7, 7.85], [8.0, 5.9, 8.74], [11.16, 10.11, 2.3], [7.95, 10.08, 11.35], [11.36, 2.71, 2.66], [0.24, 3.34, 9.16]], "O": [[3.69, 9.93, 10.1], [6.17, 5.25, 2.48], [3.82, 0.18, 1.19], [9.23, 8.84, 1.56], [0.19, 10.37, 8.12], [3.83, 6.54, 3.41], [2.27, 8.5, 7.73], [10.15, 4.28, 4.09], [10.47, 8.0, 7.47], [5.61, 1.68, 2.99], [10.21, 9.75, 4.59], [4.68, 7.68, 6.66], [1.78, 10.12, 3.4], [2.31, 6.2, 6.65], [6.87, 8.29, 4.42], [6.47, 1.57, 5.6], [4.08, 4.07, 7.7], [1.57, 0.37, 5.64], [9.46, 6.49, 2.9], [1.72, 3.41, 11.09], [7.21, 4.02, 6.92], [7.88, 5.47, 4.72], [5.29, 10.44, 5.13], [3.03, 8.34, 0.95], [2.33, 2.12, 2.56], [0.64, 5.71, 9.14], [8.0, 5.8, 0.77], [6.61, 2.97, 11.13], [4.43, 9.5, 2.83], [1.3, 0.35, 10.26], [0.87, 7.75, 2.62], [9.34, 3.54, 1.5], [6.11, 5.67, 10.07], [5.83, 11.27, 10.71], [3.99, 5.54, 0.43], [1.65, 2.19, 7.63], [0.41, 0.92, 1.06], [5.77, 1.81, 8.34], [4.3, 2.74, 0.83], [7.99, 1.01, 0.57], [6.3, 10.64, 1.63], [10.47, 10.45, 11.14], [3.66, 1.59, 10.07], [6.02, 8.25, 0.4], [3.65, 1.75, 6.05], [9.17, 3.93, 9.59], [1.47, 4.6, 3.52], [9.19, 7.68, 10.26], [11.39, 6.92, 5.18], [8.04, 10.37, 6.16], [9.49, 5.62, 6.88], [0.74, 8.56, 10.16], [0.15, 4.24, 6.81], [4.64, 4.05, 4.94], [10.28, 1.64, 10.36], [10.53, 0.76, 3.49], [7.83, 2.99, 3.88], [11.28, 5.96, 0.99], [7.67, 0.29, 3.71], [2.66, 8.37, 5.19], [6.04, 10.45, 8.06], [9.32, 1.8, 6.19], [2.99, 11.23, 7.83], [7.37, 7.6, 7.08], [8.73, 10.37, 9.1]], "Si": [[6.85, 1.72, 4.04], [11.23, 0.47, 10.98], [3.07, 7.65, 6.59], [2.41, 1.02, 6.86]], "Zr": [[9.31, 0.18, 4.92], [9.57, 7.03, 0.81], [5.86, 1.29, 0.85], [5.43, 3.03, 6.65], [4.52, 9.71, 0.63], [5.91, 6.27, 0.55], [0.06, 6.05, 3.38], [2.5, 1.66, 0.42], [0.17, 6.19, 7.24], [8.61, 2.82, 11.2], [6.26, 9.22, 6.58], [10.28, 9.11, 9.14], [8.21, 4.81, 2.77], [1.87, 9.92, 9.22], [9.01, 3.97, 5.78], [2.81, 8.23, 3.04], [6.3, 9.95, 3.53], [4.66, 0.2, 9.09]]}}, "density": {"method": "The volume that VASP's r²SCAN+rVV10 gave after the learned potential's quench.", "known_error": "It was 4% from the measured density (root mean square) in 45 oxide glasses and dense films.", "g_per_cm3": 5.32}, "thermal_conductivity": {"method": "Calculated by the harmonic theory of Allen and Feldman, in r²SCAN+rVV10 without spin, by our plane-wave PAW DFT code. That relaxed the cell's atoms again at its volume, to 0.003 eV/Å, and found its force constants by perturbation theory, at 500 eV and Γ. They were interpolated to 4×4×4 wavevectors, with the long-ranged forces of the Born charges. A mode's diffusivity sums its couplings to the others by the heat flux, and we gave that sum's delta function a Gaussian's standard deviation of 1 meV, which is four spacings of the lower half of the modes. The modes have Bose–Einstein statistics, and the structure is frozen at every temperature. Anharmonicity, the long free paths of sound waves, any electrons' heat and a film's interfaces are left out.", "known_error": "It usually reads low, and it failed its check on films. For about 55 bulk oxide glasses at room temperature, it gave a median 0.8 of the measured value, and 0.65 to 1.1 for eight in ten. About a quarter of those were measured as diffusivities, which we multiplied by our own heat capacities. For 19 oxide and nitride films the median was 0.8 too, but that range was 0.5 to 1.6, and it predicted the changes between one laboratory's films no better than assuming none. In–Zn and In–Ga–Zn oxides read 0.45 to 0.75, and no oxide of Hf or Zr could be checked. Other temperatures are nearly unchecked, and the cold values can be much lower still, as Si₃N₄'s was at 100 K.", "at_300_k_w_per_m_k": 0.751, "along_x_y_and_z_at_300_k_w_per_m_k": [0.814, 0.733, 0.706], "by_temperature_w_per_m_k": {"100 K": 0.39, "150 K": 0.534, "200 K": 0.634, "250 K": 0.703, "300 K": 0.751, "400 K": 0.809, "500 K": 0.841, "600 K": 0.86}}, "dielectric_response": {"method": "Perturbation theory in r²SCAN+rVV10 by our DFT code, on a shifted 2×2×2 mesh, with the ions' part from the harmonic modes at Γ. One soft mode can dominate that part in a cell.", "known_error": "These weren't themselves checked against measurements. In 356 oxide cells both constants were a median 2% above those of a method in VASP, whose static constant erred by about 25% against measured oxides. That one was 1.6 to 1.8 times too high for five of nine films with much La or Zr, and only 0.4 to 0.6 of the four highest measured constants, those of Nb₂O₅, SrTa₂O₆, LaLuO₃ and a bismuth borate.", "electronic_dielectric_constant": 4.07, "static_dielectric_constant": 19.7, "mean_born_charges_e": {"La": 4.2, "O": -2.47, "Si": 3.35, "Zr": 4.9}}, "run_times": ["r²SCAN+rVV10 relaxation, perturbation theory with a field and Allen–Feldman sums in our DFT code (101 atoms): 609 s on 16 vCPUs (AMD EPYC)."]}